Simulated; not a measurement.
{"formula": "TiCoIrGa", "space_group": "F-43m", "property": "plasma frequency and Fermi velocity", "method": {"name": "r²SCAN", "program": "The DFT code and BoltzTraP2 26.3.1", "known_error": "In our tests on 28 metals, its plasma frequencies missed the measured ones by 13% in the median and were mostly too high, most of all in the magnets Fe and FeSn, at 1.7 and 2.6 times the measured."}, "notes": ["BoltzTraP2 interpolated the bands from 189 irreducible k-points. The sums over the Fermi surface are at 300 K, without spin–orbit coupling, averaged over magnetic domains. The plasma frequency is Drude's, unscreened. All electrons are taken to have one mean free path λ, which isn't calculated. Correlations that make electrons heavier are left out.", "These are the figures of the magnetic order that is given, and can change much with that order.", "The remaining notes are on the crystal's structure and ground state.", "r²SCAN can give a metal moments that are too large, or that the real one lacks, and can choose the wrong order."], "values": {"plasma_frequency_eV": 3.08, "rms_fermi_velocity_1e5_m_per_s": 4.0, "resistivity_times_mean_free_path_1e-16_ohm_m2": 21.9}, "structure": {"cell": {"a": 6.001}, "sites": [["Ti", "4a", 0, 0, 0], ["Co", "4c", 0.25, 0.25, 0.25], ["Ir", "4d", 0.75, 0.75, 0.75], ["Ga", "4b", 0.5, 0.5, 0.5]], "relaxed_in": "r²SCAN", "starting_structure": "a calculated one from the Open Quantum Materials Database"}, "ground_state": {"method": "r²SCAN", "program": "dft", "energy_above_hull_meV_per_atom": 0, "magnetic_order": "antiferromagnetic"}, "notes_on_the_results": {"notes": ["On their own k-mesh, these sums have 0.31 states per eV and atom at the Fermi level."]}, "run_times": {"this_property": ["r²SCAN single point with band energies, 3 runs (8 atoms, 768 k-points, spin-polarised): from 17 s (bands at 75 k-points) to 24 s (bands at 320 k-points) on 16 vCPUs (AMD EPYC), summing to 59 s.", "BoltzTraP2, band interpolation and Boltzmann transport, 2 runs (8 atoms, 6 bands): 4 s (75 irreducible k-points) and 4 s (189 irreducible k-points) on 4 vCPUs (AMD EPYC).", "Together these used 16 vCPU-minutes."]}}